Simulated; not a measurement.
{"formula": "GaP", "space_group": "F-43m", "property": "sound speeds, the Debye temperature, and rough estimates of the thermal conductivity", "method": {"name": "Christoffel's equation for sound, starting from the crystal as relaxed in PBE", "program": "dft", "run_in": "PBE", "by_quantity": ["Debye temperature, longitudinal speed of sound, transverse speed of sound: PBE, from the elastic constants"], "in_general": "The elastic constants, from strained cells in the ground state's own method, give the speeds and the Debye temperature. Cahill's model gives the conductivity of a glass, and Slack's formula a rough one for the crystal, with no scattering calculated and the anharmonicity guessed from Poisson's ratio. In our test on 51 measured crystals, with r²SCAN's elastic constants, Slack's was typically off by a factor of 2.6, either way. The ground state's own program gives the stresses. Our own scripts fit the elastic constants to them, and apply the published formulas."}, "values": {"longitudinal_sound_speed_of_a_polycrystal_in_km/s": 6.02, "shear_sound_speed_of_a_polycrystal_in_km/s": 3.58, "Debye_mean_of_the_sound_speeds_in_km/s": 3.94, "highest_sound_speed_in_any_direction_in_km/s": 6.38, "lowest_sound_speed_in_any_direction_in_km/s": 3.01, "acoustic_impedance_of_a_polycrystal_in_MRayl": 24.1, "Debye_temperature_from_the_elastic_constants_in_K": 426, "least_lattice_thermal_conductivity_at_300_K_by_Cahill's_model_in_W/(m_K)": 0.86, "lattice_thermal_conductivity_at_300_K_by_Slack's_formula_in_W/(m_K)": 37.4}, "structure": {"cell": {"a": 5.506}, "sites": [["Ga", "4a", 0, 0, 0], ["P", "4c", 0.25, 0.25, 0.25]], "relaxed_in": "PBE", "starting_structure": "a measured one from the Crystallography Open Database"}, "notes_on_the_results": {"notes": ["Sound, from the elastic constants by the DFT code's PBE: in a polycrystal 6.02 km/s lengthwise and 3.58 in shear, from a bulk modulus of 76.8 GPa, a shear modulus of 51.3 GPa and a density of 4.01 g/cm³. Its acoustic impedance is 24.1 MRayl.", "The three waves' speeds in km/s are 5.59, 4.02 and 4.02 along a. Over all directions they range from 3.01 to 6.38.", "Debye temperature: 426 K, from a mean speed of 3.94 km/s, which is over the single crystal's directions and weights the slowest waves most.", "Cahill's model gives 0.86 W/(m K) at 300 K for the conductivity that its lattice would have as a glass, which is roughly the least that it could have.", "Slack's formula gives 37 W/(m K) at 300 K, for 2 atoms in the primitive cell and a Grüneisen parameter of 1.39, which is only guessed from Poisson's ratio, 0.23. No scattering of phonons was calculated."]}, "run_times": {"this_calculation": ["PBE relaxation in a fixed cell for the elastic constants, 2 runs (2 atoms, 432 k-points, 3 steps): 7 s each on 4 vCPUs (Intel Xeon)."]}}